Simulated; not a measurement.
{"formula": "V4MoRu3", "space_group": "Pmmm", "property": "plasma frequency and Fermi velocity", "method": {"name": "r²SCAN", "program": "The DFT code and BoltzTraP2 26.3.1", "known_error": "In our tests on 28 metals, its plasma frequencies missed the measured ones by 13% in the median and were mostly too high, most of all in the magnets Fe and FeSn, at 1.7 and 2.6 times the measured."}, "notes": ["BoltzTraP2 interpolated the bands from 2112 irreducible k-points. The sums over the Fermi surface are at 300 K, without spin–orbit coupling. The plasma frequency is Drude's, unscreened. All electrons are taken to have one mean free path λ, which isn't calculated. Correlations that make electrons heavier are left out.", "These are the figures of the magnetic order that is given, and can change much with that order."], "caution": "The crystal's structure or ground state is in some doubt; see the notes after the results.", "values": {"plasma_frequency_eV": 4.77, "rms_fermi_velocity_1e5_m_per_s": 3.6, "resistivity_times_mean_free_path_1e-16_ohm_m2": 8.84, "lowest_plasma_frequency_eV": 4.07, "highest_plasma_frequency_eV": 5.13, "resistivity_times_mean_free_path_along_best_axis_1e-16_ohm_m2": 7.66, "resistivity_times_mean_free_path_along_worst_axis_1e-16_ohm_m2": 12.6, "spin_polarisation_of_current_percent": 13}, "structure": {"cell": {"a": 3.007, "b": 4.25, "c": 8.503}, "sites": [["V", "1a", 0, 0, 0], ["V", "1c", 0, 0, 0.5], ["V", "2r", 0, 0.5, 0.2467], ["Mo", "1f", 0.5, 0.5, 0], ["Ru", "1h", 0.5, 0.5, 0.5], ["Ru", "2s", 0.5, 0, 0.2557]], "relaxed_in": "r²SCAN", "starting_structure": "a calculated one from the Alexandria database"}, "ground_state": {"method": "r²SCAN", "program": "dft", "energy_above_hull_meV_per_atom": 8, "magnetic_order": "ferromagnetic"}, "notes_on_the_results": {"notes": ["The plasma frequency is 5.13 eV along a, 5.03 along b and 4.07 along c, with a root mean square of 4.77.", "The resistivity times λ is 7.66 × 10⁻¹⁶ Ω m² along b, 7.72 along a and 12.6 along c, with a harmonic mean of 8.84.", "The mean plasma frequency is 3.58 eV for the majority spin and 3.15 eV for the minority spin, which add in squares. In these sums the two spins have 0.75 and 0.16 states per eV and atom, with root-mean-square velocities of 2.97 and 5.66 × 10⁵ m/s. With one relaxation time, the current's spin polarisation is 13%, in favour of the majority spin.", "The remaining notes are on the crystal's structure and ground state.", "DFT often gives a metal weak moments that the real one lacks, so this one's may not be real."]}, "run_times": {"this_property": ["r²SCAN single point with band energies, 11 runs (8 atoms, 800 k-points, spin-polarised): from 17 s to 56 s (both of those: bands at 528 k-points) on 16 vCPUs (AMD EPYC), summing to 4.5 min.", "BoltzTraP2, band interpolation and Boltzmann transport, 4 runs (8 atoms, 25 bands): from 15 s (130 irreducible k-points) to 42 s (2,112 irreducible k-points) on 4 vCPUs (AMD EPYC), summing to 91 s.", "Together these used 78 vCPU-minutes."]}}